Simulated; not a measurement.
{"material": "amorphous Zr₁O₁.₄₅N₀.₃₆ on Ge", "family": "amorphous insulators on silicon, germanium and other cubic channels", "design": {"channel": "Ge", "host": "Zr", "guest": null, "share": 0.3, "nitrogen": 0.2}, "what": "one periodic stack of amorphous Zr₁O₁.₄₅N₀.₃₆ and Ge(001), with two interfaces", "formula": "Zr45Ge88N20O76", "method": "A stack is periodic, with two abrupt interfaces on Ge(001), and has no native oxide, interlayer, hydrogen or fixed charge. The insulator has just enough extra anions to take the electrons of the faces' cut bonds. The insulator was melted and quenched between the faces by the learned potential PET-MAD, with every mass set to 25 u, under restraints that keep the channel whole, its back bonds free of anions, the anions apart and the film unpolarised. Then r²SCAN relaxed it for up to about eight steps at one k-point, with the channel's inner planes held, and lined up the two sides by the potentials at their atoms. The insulator's edges are medians over 6 cells of the glass alone, which PET-MAD quenched and r²SCAN relaxed. They are from PBE0 with 1/ε∞ of exact exchange, in one snapshot of PET-MAD's zero-point and 300 K vibrations. The channel's edges are HSE06's at r²SCAN's lattice, with the valence edge raised as spin–orbit coupling raises r²SCAN's. The code is our DFT code, but for the channel's lattice and spin–orbit shift and the glass's ε∞, which are VASP's.", "check_against_measurements": {"summary": "This method failed its check, against internal photoemission from one group on 12 channels and photoemission from seven groups on silicon. Between channels, a change in the insulator's conduction edge over the channel's valence edge was 0.68 eV off (root mean square), where 0.5 was allowed and predicting no change gives 0.70. A change of insulator was 0.69 eV off for electrons, against 0.64, and 0.87 for holes, against 0.92. Without silica, both were about twice as far off as predicting no change. Against internal photoemission, the conduction edges of insulators other than silica lay 0.5 eV too low on silicon, on average, and 0.5 eV too high on germanium. Barriers for holes were 0.7 eV too high on average, and Al₂O₃'s and HfO₂'s on silicon 0.9 to 2.3 eV too high. Nine of the alloy channels weren't compared, SiGe among them. The channel's gap, which the barrier for electrons subtracts, is unchecked, as are the density, the permittivity and the bonds.", "properties": {}}, "caveats": ["The potential feels no long-range field, and it sets where the ions near the interface end up, and so the interface's dipole. Melting eight pairs again in r²SCAN moved their mean barriers by up to 0.7 eV, and the standard errors leave that out.", "A stack has a gap if r²SCAN gives it over 0.3 eV at its one k-point. The others are averaged in, and the mean is unsound if they are the majority.", "By our own rule, a cell is partly crystallised if its cations' strongest Bragg peak is over half a perfect crystal's. Glassy ones have 0.15 to 0.4 of it, and some lie between.", "The hybrid's gaps of these glasses can miss those of real films by about 2 eV either way. Silica's is 9.9 eV against a measured 8.9 (Afanas'ev and Stesmans, 2000)."], "this_stack": {"electron_barrier_ev": 1.381, "hole_barrier_ev": 2.14, "r2scan_gap_at_one_k_point_ev": 0.805}, "mean_of_all_stacks": {"electron_barrier_ev": 1.757, "hole_barrier_ev": 1.764, "percent_with_a_gap": 70.0}, "partly_crystallised": false, "strongest_bragg_peak_of_the_cations": 0.316, "mean_atom_of_the_channel_faces": {"bonds_to_insulator_anions": 2.0, "bonds_to_insulator_cations": 0.0, "bonds_along_the_face": 0.0, "share_with_under_four_bonds": 0.0}, "largest_force_left_ev_angstrom": 0.401, "quench_ps": 13.8, "structure_from_learned_potential": {"lattice_angstrom": [[11.361, 0.0, 0.0], [0.0, 11.361, 0.0], [0.0, 0.0, 31.218]], "sites_fractional": [["Ge", 0.0415, 0.0394, 0.4638], ["Ge", 0.2602, 0.2332, 0.4596], ["Ge", 0.9805, 0.4812, 0.4626], ["Ge", 0.2746, 0.7731, 0.4523], ["Ge", 0.4946, 0.9957, 0.4517], ["Ge", 0.7503, 0.2852, 0.4552], ["Ge", 0.5282, 0.5511, 0.4586], ["Ge", 0.7389, 0.756, 0.4521], ["Ge", 0.1327, 0.3752, 0.4172], ["Ge", 0.38, 0.1319, 0.4069], ["Ge", 0.1229, 0.8874, 0.4129], ["Ge", 0.3819, 0.6314, 0.4083], ["Ge", 0.6206, 0.3993, 0.409], ["Ge", 0.8788, 0.1312, 0.4166], ["Ge", 0.6268, 0.8808, 0.4053], ["Ge", 0.8821, 0.6299, 0.4133], ["Ge", 0.0034, 0.2547, 0.3678], ["Ge", 0.2525, 0.0014, 0.3644], ["Ge", 0.005, 0.754, 0.3665], ["Ge", 0.2503, 0.4999, 0.3671], ["Ge", 0.5063, 0.2584, 0.3644], ["Ge", 0.7582, 0.0085, 0.3656], ["Ge", 0.5022, 0.754, 0.3619], ["Ge", 0.7575, 0.5097, 0.3643], ["Ge", 0.125, 0.125, 0.3184], ["Ge", 0.375, 0.375, 0.3184], ["Ge", 0.125, 0.625, 0.3184], ["Ge", 0.375, 0.875, 0.3184], ["Ge", 0.625, 0.125, 0.3184], ["Ge", 0.875, 0.375, 0.3184], ["Ge", 0.625, 0.625, 0.3184], ["Ge", 0.875, 0.875, 0.3184], ["Ge", 0.0, 0.0, 0.2729], ["Ge", 0.25, 0.25, 0.2729], ["Ge", 0.0, 0.5, 0.2729], ["Ge", 0.25, 0.75, 0.2729], ["Ge", 0.5, 0.0, 0.2729], ["Ge", 0.75, 0.25, 0.2729], ["Ge", 0.5, 0.5, 0.2729], ["Ge", 0.75, 0.75, 0.2729], ["Ge", 0.125, 0.375, 0.2275], ["Ge", 0.375, 0.125, 0.2275], ["Ge", 0.125, 0.875, 0.2275], ["Ge", 0.375, 0.625, 0.2275], ["Ge", 0.625, 0.375, 0.2275], ["Ge", 0.875, 0.125, 0.2275], ["Ge", 0.625, 0.875, 0.2275], ["Ge", 0.875, 0.625, 0.2275], ["Ge", 0.0, 0.25, 0.182], ["Ge", 0.25, 0.0, 0.182], ["Ge", 0.0, 0.75, 0.182], ["Ge", 0.25, 0.5, 0.182], ["Ge", 0.5, 0.25, 0.182], ["Ge", 0.75, 0.0, 0.182], ["Ge", 0.5, 0.75, 0.182], ["Ge", 0.75, 0.5, 0.182], ["Ge", 0.125, 0.125, 0.1365], ["Ge", 0.375, 0.375, 0.1365], ["Ge", 0.125, 0.625, 0.1365], ["Ge", 0.375, 0.875, 0.1365], ["Ge", 0.625, 0.125, 0.1365], ["Ge", 0.875, 0.375, 0.1365], ["Ge", 0.625, 0.625, 0.1365], ["Ge", 0.875, 0.875, 0.1365], ["Ge", 0.0013, 0.9978, 0.0907], ["Ge", 0.2538, 0.2516, 0.0879], ["Ge", 0.0081, 0.4955, 0.0911], ["Ge", 0.2555, 0.7505, 0.0888], ["Ge", 0.4986, 0.0024, 0.0873], ["Ge", 0.7552, 0.2452, 0.0915], ["Ge", 0.5043, 0.4997, 0.0892], ["Ge", 0.7569, 0.7449, 0.0899], ["Ge", 0.132, 0.3798, 0.042], ["Ge", 0.3822, 0.1407, 0.0369], ["Ge", 0.1332, 0.8867, 0.0439], ["Ge", 0.3825, 0.624, 0.0422], ["Ge", 0.6471, 0.3828, 0.0465], ["Ge", 0.8799, 0.1224, 0.0452], ["Ge", 0.6345, 0.8725, 0.0463], ["Ge", 0.895, 0.6249, 0.045], ["Ge", 0.9917, 0.2588, 0.0002], ["Ge", 0.2087, 0.0528, 0.9959], ["Ge", 0.0477, 0.7243, 0.0016], ["Ge", 0.2586, 0.5059, 0.9934], ["Ge", 0.5528, 0.2501, 0.9951], ["Ge", 0.7489, 0.0016, 0.9989], ["Ge", 0.4999, 0.7668, 0.9995], ["Ge", 0.8037, 0.4738, 0.0], ["O", 0.6355, 0.0713, 0.8363], ["Zr", 0.4133, 0.8868, 0.537], ["O", 0.1751, 0.7487, 0.6703], ["N", 0.6532, 0.6417, 0.4784], ["Zr", 0.2935, 0.6108, 0.6728], ["O", 0.4973, 0.2162, 0.5788], ["Zr", 0.1564, 0.8589, 0.8188], ["Zr", 0.6084, 0.5176, 0.6413], ["Zr", 0.7304, 0.1164, 0.6196], ["O", 0.3787, 0.8889, 0.4662], ["N", 0.0173, 0.249, 0.5679], ["O", 0.9702, 0.1784, 0.7881], ["O", 0.5189, 0.0088, 0.508], ["N", 0.5788, 0.1259, 0.6552], ["Zr", 0.1512, 0.3931, 0.8653], ["O", 0.3072, 0.7706, 0.9073], ["Zr", 0.0397, 0.033, 0.665], ["O", 0.2672, 0.7218, 0.8221], ["O", 0.9974, 0.7796, 0.9497], ["Zr", 0.506, 0.3323, 0.5314], ["N", 0.5104, 0.8724, 0.7944], ["O", 0.3766, 0.2809, 0.4937], ["O", 0.5631, 0.9164, 0.8894], ["O", 0.7583, 0.8638, 0.7688], ["Zr", 0.7418, 0.4178, 0.7205], ["O", 0.0981, 0.1576, 0.9743], ["Zr", 0.7467, 0.3572, 0.9174], ["Zr", 0.4115, 0.3019, 0.9071], ["Zr", 0.2362, 0.3284, 0.696], ["O", 0.4983, 0.1547, 0.7675], ["O", 0.8137, 0.4811, 0.7763], ["Zr", 0.6011, 0.81, 0.7353], ["Zr", 0.9632, 0.5971, 0.5715], ["O", 0.2852, 0.1979, 0.8046], ["Zr", 0.2784, 0.8701, 0.7119], ["Zr", 0.8463, 0.9334, 0.5421], ["O", 0.3297, 0.4074, 0.8597], ["N", 0.8789, 0.3498, 0.9697], ["N", 0.5852, 0.3085, 0.9395], ["O", 0.8028, 0.5102, 0.5553], ["O", 0.4568, 0.1135, 0.9177], ["O", 0.104, 0.2254, 0.6575], ["O", 0.579, 0.4026, 0.7882], ["Zr", 0.1781, 0.5983, 0.7724], ["O", 0.7659, 0.5281, 0.6696], ["Zr", 0.6342, 0.0804, 0.9136], ["O", 0.0604, 0.815, 0.8723], ["O", 0.1164, 0.5398, 0.8936], ["O", 0.286, 0.7326, 0.5079], ["Zr", 0.8507, 0.2964, 0.5497], ["O", 0.5061, 0.2715, 0.8479], ["Zr", 0.9415, 0.3016, 0.646], ["Zr", 0.4144, 0.1127, 0.6186], ["O", 0.672, 0.8025, 0.6751], ["O", 0.7108, 0.4879, 0.8719], ["Zr", 0.6718, 0.8942, 0.8331], ["N", 0.3371, 0.7129, 0.611], ["O", 0.7626, 0.9419, 0.6049], ["Zr", 0.6393, 0.6006, 0.5449], ["O", 0.125, 0.2736, 0.7428], ["O", 0.0475, 0.9699, 0.6026], ["N", 0.2671, 0.9692, 0.7702], ["Zr", 0.8992, 0.8881, 0.9057], ["O", 0.4709, 0.9445, 0.5987], ["O", 0.5852, 0.3856, 0.6849], ["O", 0.7436, 0.5329, 0.9504], ["N", 0.1511, 0.5239, 0.711], ["O", 0.2554, 0.942, 0.5624], ["O", 0.9218, 0.8885, 0.6751], ["Zr", 0.1692, 0.3508, 0.5932], ["O", 0.8069, 0.2794, 0.8223], ["O", 0.8803, 0.1261, 0.6552], ["O", 0.3391, 0.4244, 0.9538], ["O", 0.7724, 0.8655, 0.4913], ["O", 0.5589, 0.7019, 0.9521], ["Zr", 0.9294, 0.8351, 0.7389], ["O", 0.3565, 0.1975, 0.6734], ["N", 0.0158, 0.4551, 0.6194], ["O", 0.5693, 0.4592, 0.5829], ["O", 0.2443, 0.2417, 0.9035], ["Zr", 0.1495, 0.7006, 0.9133], ["O", 0.865, 0.762, 0.5668], ["O", 0.7601, 0.7646, 0.8766], ["Zr", 0.4028, 0.032, 0.8051], ["O", 0.3155, 0.6955, 0.7346], ["O", 0.3774, 0.345, 0.7338], ["N", 0.9175, 0.3813, 0.7067], ["Zr", 0.4355, 0.6869, 0.8018], ["O", 0.7827, 0.2971, 0.6106], ["Zr", 0.6697, 0.5397, 0.8083], ["Zr", 0.1383, 0.116, 0.7737], ["Zr", 0.6588, 0.6446, 0.9062], ["Zr", 0.3926, 0.9212, 0.9161], ["O", 0.0475, 0.0037, 0.73], ["Zr", 0.9848, 0.5566, 0.6815], ["Zr", 0.6464, 0.2287, 0.8036], ["O", 0.2546, 0.188, 0.5871], ["O", 0.4992, 0.7361, 0.5502], ["Zr", 0.1555, 0.0953, 0.8927], ["N", 0.0927, 0.4525, 0.8054], ["N", 0.7668, 0.956, 0.9438], ["O", 0.3036, 0.9929, 0.8604], ["O", 0.2736, 0.4351, 0.6443], ["N", 0.1625, 0.6315, 0.977], ["O", 0.7761, 0.1885, 0.8973], ["N", 0.59, 0.6479, 0.7633], ["Zr", 0.3927, 0.3508, 0.8003], ["O", 0.8793, 0.3593, 0.4811], ["O", 0.8985, 0.678, 0.7179], ["Zr", 0.1775, 0.8206, 0.608], ["O", 0.6714, 0.2927, 0.5066], ["O", 0.0197, 0.5415, 0.5118], ["O", 0.4259, 0.8914, 0.9786], ["O", 0.6375, 0.1146, 0.9826], ["N", 0.1623, 0.1321, 0.4874], ["O", 0.7925, 0.1223, 0.5542], ["O", 0.3501, 0.5271, 0.7894], ["Zr", 0.8116, 0.7872, 0.6339], ["Zr", 0.5212, 0.2261, 0.705], ["N", 0.9993, 0.9851, 0.516], ["O", 0.6565, 0.678, 0.6079], ["Zr", 0.9088, 0.1391, 0.85], ["O", 0.4799, 0.6147, 0.6664], ["O", 0.0392, 0.2491, 0.8712], ["O", 0.1269, 0.6871, 0.5724], ["O", 0.2557, 0.4575, 0.5552], ["O", 0.2332, 0.9993, 0.9421], ["O", 0.5515, 0.6435, 0.8505], ["O", 0.8387, 0.968, 0.848], ["O", 0.9506, 0.6752, 0.6335], ["Zr", 0.3304, 0.6158, 0.5527], ["Zr", 0.1224, 0.0861, 0.5543], ["N", 0.4482, 0.8614, 0.6925], ["Zr", 0.9703, 0.3535, 0.7738], ["O", 0.6945, 0.2486, 0.7391], ["O", 0.0897, 0.0376, 0.8313], ["N", 0.0753, 0.7693, 0.7717], ["Zr", 0.5046, 0.792, 0.6352], ["N", 0.481, 0.5149, 0.5136], ["O", 0.2144, 0.9711, 0.6615], ["O", 0.9864, 0.0433, 0.9056]]}, "structure_after_r2scan": {"lattice_angstrom": [[11.361, 0.0, 0.0], [0.0, 11.361, 0.0], [0.0, 0.0, 31.218]], "sites_fractional": [["Ge", 0.0314, 0.0338, 0.4636], ["Ge", 0.2502, 0.2255, 0.4601], ["Ge", 0.9723, 0.4745, 0.4623], ["Ge", 0.2651, 0.7607, 0.453], ["Ge", 0.4823, 0.9846, 0.4538], ["Ge", 0.7442, 0.2785, 0.4508], ["Ge", 0.533, 0.5481, 0.456], ["Ge", 0.7347, 0.7516, 0.4512], ["Ge", 0.1284, 0.3723, 0.4181], ["Ge", 0.3747, 0.1262, 0.4086], ["Ge", 0.117, 0.8812, 0.414], ["Ge", 0.3791, 0.6271, 0.4086], ["Ge", 0.6177, 0.3962, 0.4068], ["Ge", 0.8742, 0.1252, 0.4156], ["Ge", 0.6205, 0.8774, 0.4063], ["Ge", 0.8785, 0.6269, 0.4135], ["Ge", 1.0, 0.2521, 0.3675], ["Ge", 0.2496, 0.996, 0.3647], ["Ge", 0.0018, 0.7502, 0.3657], ["Ge", 0.2475, 0.4967, 0.3666], ["Ge", 0.5011, 0.253, 0.3641], ["Ge", 0.753, 0.0037, 0.365], ["Ge", 0.4978, 0.7518, 0.3618], ["Ge", 0.7559, 0.5077, 0.3633], ["Ge", 0.125, 0.125, 0.3184], ["Ge", 0.375, 0.375, 0.3184], ["Ge", 0.125, 0.625, 0.3184], ["Ge", 0.375, 0.875, 0.3184], ["Ge", 0.625, 0.125, 0.3184], ["Ge", 0.875, 0.375, 0.3184], ["Ge", 0.625, 0.625, 0.3184], ["Ge", 0.875, 0.875, 0.3184], ["Ge", 0.0, 0.0, 0.2729], ["Ge", 0.25, 0.25, 0.2729], ["Ge", 0.0, 0.5, 0.2729], ["Ge", 0.25, 0.75, 0.2729], ["Ge", 0.5, 0.0, 0.2729], ["Ge", 0.75, 0.25, 0.2729], ["Ge", 0.5, 0.5, 0.2729], ["Ge", 0.75, 0.75, 0.2729], ["Ge", 0.125, 0.375, 0.2275], ["Ge", 0.375, 0.125, 0.2275], ["Ge", 0.125, 0.875, 0.2275], ["Ge", 0.375, 0.625, 0.2275], ["Ge", 0.625, 0.375, 0.2275], ["Ge", 0.875, 0.125, 0.2275], ["Ge", 0.625, 0.875, 0.2275], ["Ge", 0.875, 0.625, 0.2275], ["Ge", 0.0, 0.25, 0.182], ["Ge", 0.25, 0.0, 0.182], ["Ge", 0.0, 0.75, 0.182], ["Ge", 0.25, 0.5, 0.182], ["Ge", 0.5, 0.25, 0.182], ["Ge", 0.75, 0.0, 0.182], ["Ge", 0.5, 0.75, 0.182], ["Ge", 0.75, 0.5, 0.182], ["Ge", 0.125, 0.125, 0.1365], ["Ge", 0.375, 0.375, 0.1365], ["Ge", 0.125, 0.625, 0.1365], ["Ge", 0.375, 0.875, 0.1365], ["Ge", 0.625, 0.125, 0.1365], ["Ge", 0.875, 0.375, 0.1365], ["Ge", 0.625, 0.625, 0.1365], ["Ge", 0.875, 0.875, 0.1365], ["Ge", 0.9994, 0.9967, 0.0912], ["Ge", 0.2519, 0.2506, 0.0882], ["Ge", 0.0053, 0.4957, 0.0911], ["Ge", 0.2537, 0.7492, 0.0892], ["Ge", 0.4947, 0.0034, 0.088], ["Ge", 0.7524, 0.2449, 0.0914], ["Ge", 0.5034, 0.4983, 0.0896], ["Ge", 0.7546, 0.7438, 0.0906], ["Ge", 0.1228, 0.3723, 0.0425], ["Ge", 0.3756, 0.1378, 0.0358], ["Ge", 0.1251, 0.8786, 0.0441], ["Ge", 0.3735, 0.6151, 0.043], ["Ge", 0.6397, 0.3763, 0.0451], ["Ge", 0.8714, 0.1156, 0.0455], ["Ge", 0.6241, 0.8666, 0.0483], ["Ge", 0.884, 0.6165, 0.0441], ["Ge", 0.9817, 0.2501, 0.0006], ["Ge", 0.1988, 0.0448, 0.9974], ["Ge", 0.0389, 0.7147, 0.0027], ["Ge", 0.2471, 0.4964, 0.9945], ["Ge", 0.545, 0.2417, 0.994], ["Ge", 0.7366, 0.9919, 0.0011], ["Ge", 0.4906, 0.7572, 0.0021], ["Ge", 0.7973, 0.4594, 0.9984], ["O", 0.6123, 0.0565, 0.8401], ["Zr", 0.3907, 0.8755, 0.538], ["O", 0.1127, 0.691, 0.6611], ["N", 0.6511, 0.6401, 0.4792], ["Zr", 0.2539, 0.5881, 0.6696], ["O", 0.512, 0.2061, 0.5781], ["Zr", 0.1319, 0.8485, 0.8207], ["Zr", 0.5614, 0.5081, 0.6448], ["Zr", 0.7014, 0.1117, 0.6153], ["O", 0.365, 0.8787, 0.4673], ["N", 0.9985, 0.2449, 0.5677], ["O", 0.9409, 0.1994, 0.7941], ["O", 0.4988, 0.9981, 0.5106], ["N", 0.5573, 0.109, 0.6556], ["Zr", 0.1302, 0.3765, 0.8668], ["O", 0.2888, 0.7565, 0.9058], ["Zr", 0.9966, 0.0152, 0.6656], ["O", 0.2423, 0.7116, 0.8207], ["O", 0.9851, 0.7663, 0.9508], ["Zr", 0.5008, 0.3258, 0.5292], ["N", 0.4813, 0.8584, 0.8], ["O", 0.3682, 0.2714, 0.4949], ["O", 0.5453, 0.8978, 0.8928], ["O", 0.7308, 0.8478, 0.7716], ["Zr", 0.7235, 0.395, 0.7166], ["O", 0.0887, 0.148, 0.975], ["Zr", 0.7349, 0.3376, 0.913], ["Zr", 0.3916, 0.2859, 0.9074], ["Zr", 0.2131, 0.3054, 0.693], ["O", 0.4695, 0.1334, 0.7686], ["O", 0.7892, 0.4501, 0.7745], ["Zr", 0.5673, 0.798, 0.7406], ["Zr", 0.9279, 0.588, 0.571], ["O", 0.2483, 0.1894, 0.8064], ["Zr", 0.2328, 0.8515, 0.7185], ["Zr", 0.8311, 0.9278, 0.5415], ["O", 0.3083, 0.3974, 0.8612], ["N", 0.8721, 0.338, 0.9684], ["N", 0.5711, 0.2928, 0.937], ["O", 0.7735, 0.4857, 0.5547], ["O", 0.4395, 0.0958, 0.9203], ["O", 0.0793, 0.2021, 0.6562], ["O", 0.5467, 0.3882, 0.7938], ["Zr", 0.1621, 0.5871, 0.7722], ["O", 0.7112, 0.5289, 0.6761], ["Zr", 0.6183, 0.061, 0.9168], ["O", 0.0353, 0.7935, 0.872], ["O", 0.0941, 0.5219, 0.8955], ["O", 0.274, 0.715, 0.5091], ["Zr", 0.8318, 0.2846, 0.5451], ["O", 0.4647, 0.2419, 0.8464], ["Zr", 0.9278, 0.2891, 0.6397], ["Zr", 0.4062, 0.1111, 0.6151], ["O", 0.6328, 0.801, 0.6785], ["O", 0.7005, 0.4808, 0.8714], ["Zr", 0.6524, 0.8814, 0.8359], ["N", 0.3073, 0.7016, 0.6081], ["O", 0.7415, 0.9353, 0.6034], ["Zr", 0.6362, 0.6052, 0.5467], ["O", 0.1005, 0.2489, 0.739], ["O", 0.0176, 0.9689, 0.6015], ["N", 0.2357, 0.9627, 0.7724], ["Zr", 0.88, 0.8711, 0.9079], ["O", 0.4415, 0.9348, 0.6009], ["O", 0.5586, 0.3607, 0.6827], ["O", 0.7332, 0.512, 0.9491], ["N", 0.1253, 0.4893, 0.7134], ["O", 0.23, 0.9334, 0.5624], ["O", 0.8859, 0.8707, 0.6765], ["Zr", 0.1542, 0.351, 0.5874], ["O", 0.7524, 0.2654, 0.8417], ["O", 0.8497, 0.1189, 0.653], ["O", 0.3245, 0.4118, 0.9552], ["O", 0.7723, 0.8665, 0.4876], ["O", 0.5535, 0.687, 0.9568], ["Zr", 0.9008, 0.8181, 0.7395], ["O", 0.3365, 0.1814, 0.6701], ["N", 0.0042, 0.4528, 0.617], ["O", 0.5169, 0.4715, 0.5831], ["O", 0.2259, 0.2277, 0.9045], ["Zr", 0.1311, 0.6837, 0.9134], ["O", 0.792, 0.7321, 0.5624], ["O", 0.7426, 0.7527, 0.8779], ["Zr", 0.3737, 0.022, 0.8075], ["O", 0.2701, 0.6761, 0.7278], ["O", 0.349, 0.3223, 0.7339], ["N", 0.8959, 0.3749, 0.6987], ["Zr", 0.419, 0.6728, 0.8124], ["O", 0.7659, 0.2875, 0.6062], ["Zr", 0.6526, 0.5179, 0.8091], ["Zr", 0.1018, 0.1043, 0.7765], ["Zr", 0.6463, 0.6303, 0.9088], ["Zr", 0.3742, 0.9075, 0.918], ["O", 0.0098, 0.998, 0.732], ["Zr", 0.9711, 0.5518, 0.6776], ["Zr", 0.6144, 0.2129, 0.8065], ["O", 0.2437, 0.1891, 0.5836], ["O", 0.4878, 0.7314, 0.5469], ["Zr", 0.1332, 0.0821, 0.8957], ["N", 0.083, 0.4408, 0.806], ["N", 0.7478, 0.934, 0.9475], ["O", 0.2747, 0.9787, 0.8624], ["O", 0.2519, 0.4152, 0.6419], ["N", 0.1516, 0.6219, 0.9773], ["O", 0.7692, 0.16, 0.9087], ["N", 0.5623, 0.6389, 0.7702], ["Zr", 0.3609, 0.3399, 0.8005], ["O", 0.87, 0.3515, 0.478], ["O", 0.8867, 0.6566, 0.7221], ["Zr", 0.1483, 0.8085, 0.6068], ["O", 0.6606, 0.2801, 0.5017], ["O", 0.9976, 0.5249, 0.5141], ["O", 0.4096, 0.875, 0.9796], ["O", 0.6214, 0.1009, 0.985], ["N", 0.1503, 0.1262, 0.488], ["O", 0.7753, 0.1102, 0.5505], ["O", 0.3297, 0.5203, 0.7896], ["Zr", 0.761, 0.7749, 0.6327], ["Zr", 0.4965, 0.2056, 0.7065], ["N", 0.9838, 0.9834, 0.5157], ["O", 0.6143, 0.6703, 0.613], ["Zr", 0.8845, 0.1312, 0.8559], ["O", 0.4387, 0.6073, 0.6704], ["O", 0.0159, 0.2352, 0.8781], ["O", 0.047, 0.7199, 0.5698], ["O", 0.2431, 0.4572, 0.5507], ["O", 0.2165, 0.9855, 0.9443], ["O", 0.5294, 0.6209, 0.8577], ["O", 0.8153, 0.9589, 0.8518], ["O", 0.8854, 0.6525, 0.6323], ["Zr", 0.349, 0.5967, 0.5501], ["Zr", 0.1049, 0.0782, 0.5551], ["N", 0.4076, 0.8499, 0.6991], ["Zr", 0.9728, 0.357, 0.7648], ["O", 0.663, 0.2327, 0.7426], ["O", 0.0561, 0.0269, 0.8335], ["N", 0.0639, 0.7689, 0.7681], ["Zr", 0.4643, 0.7871, 0.6425], ["N", 0.4847, 0.505, 0.5096], ["O", 0.1604, 0.9222, 0.6647], ["O", 0.9683, 0.024, 0.9091]]}, "definitions": "The barrier for holes is the channel's valence edge less the insulator's, and that for electrons is the insulator's conduction edge less the channel's. By our own rule, the glass's valence edge passes over one filled level for every 20 anions, which in oxides usually puts it 0.2 to 0.7 eV under the highest, and with nitrogen can put it further. Its conduction edge passes over up to as many empty levels that are spread over fewer than ten atoms.", "run_times": ["r²SCAN and HSE06 on the channel's crystal in our DFT code (8 atoms): 44 s on 16 vCPUs (Intel Xeon).", "melt, quench and vibrations of the glass with PET-MAD, 6 runs (101 atoms): 2,112 to 2,162 s each on 4 vCPUs (AMD EPYC).", "r²SCAN relaxation of the glass in our DFT code, 6 runs (101 atoms): 88 to 740 s each on 16 vCPUs (AMD EPYC).", "levels of the glass in our DFT code, once with HSE06 and twice with dielectric-dependent PBE0, 6 runs (101 atoms): 194 to 850 s each on 16 vCPUs (AMD EPYC, Intel Xeon).", "melt and quench of the insulator on the channel with PET-MAD, 10 runs (229 atoms): 577 to 1,479 s each on 16 vCPUs (AMD EPYC, Intel Xeon).", "r²SCAN relaxation of the stack in our DFT code, 10 runs (229 atoms): 229 to 652 s each on 16 vCPUs (AMD EPYC, Intel Xeon)."]}